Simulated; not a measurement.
{"formula": "Ca3Y9Al18CrSiO48", "space_group": "P1", "property": "magnetic ground state among collinear orders", "method": {"name": "r²SCAN+U (U = 1 eV on Cr)", "program": "dft", "known_error": "On oxides and halides with a U in our tests, it told rightly whether a magnet has a net moment or is an antiferromagnet in 158 of 184, missed measured ordered moments by 0.3 μB on average, and gave an order to 10 of 11 that really have none. Its competing phases and elements may have used any of our builds. Put on one zero, their energies agreed within 0.13 meV per atom in nine of ten, but about one magnetic run in fifty ended in another state."}, "notes": ["The moments are spins alone, and a site's is that within a sphere whose radius is about 0.4 of its atom's shortest bond.", "A label such as O7 counts that element's sites, in the structure's order."], "caution": "Some of these results are doubtful; see the notes after them.", "structure": {"cell": {"a": 10.389, "b": 10.393, "c": 10.396, "alpha": 109.34, "beta": 109.31, "gamma": 109.54}, "sites": [["Ca", "1a", -0.0001, 0, 0.0001], ["Ca", "1a", 0.1276, 0.7471, 0.1309], ["Ca", "1a", 0.5097, 0.3811, 0.6355], ["Y", "1a", 0.0086, 0.3777, 0.1295], ["Y", "1a", 0.1356, 0.2565, 0.6346], ["Y", "1a", 0.2506, 0.8727, 0.8775], ["Y", "1a", 0.256, 0.7535, 0.5049], ["Y", "1a", 0.5066, 0.5015, 0.0057], ["Y", "1a", 0.6301, 0.0046, 0.8789], ["Y", "1a", 0.6364, 0.5094, 0.3852], ["Y", "1a", 0.7571, 0.8831, 0.3868], ["Y", "1a", 0.7628, 0.2593, 0.5153], ["Al", "1a", 0.0057, 0.8775, 0.6312], ["Al", "1a", 0.0076, 0.5038, 0.5074], ["Al", "1a", 0.131, 0.0011, 0.3877], ["Al", "1a", 0.1334, 0.5067, 0.8849], ["Al", "1a", 0.2533, 0.3784, 0.3856], ["Al", "1a", 0.2556, 0.2567, 0.0093], ["Al", "1a", 0.3813, 0.6286, 0.2566], ["Al", "1a", 0.3813, 0.6307, 0.7568], ["Al", "1a", 0.3824, 0.131, 0.7584], ["Al", "1a", 0.5082, 0.0004, 0.5074], ["Al", "1a", 0.5112, 0.8803, 0.132], ["Al", "1a", 0.6317, 0.7542, 0.6323], ["Al", "1a", 0.6322, 0.2546, 0.1301], ["Al", "1a", 0.7552, 0.3794, 0.8817], ["Al", "1a", 0.8791, 0.6268, 0.7559], ["Al", "1a", 0.8832, 0.1298, 0.2605], ["Al", "1a", 0.8839, 0.1299, 0.7604], ["Al", "1a", 0.8861, 0.6273, 0.2563], ["Cr", "1a", 0.3763, 0.127, 0.2573], ["Si", "1a", 0.7569, 0.7555, 0.0076], ["O", "1a", 0.0012, 0.5465, 0.356], ["O", "1a", 0.0597, 0.2274, 0.242], ["O", "1a", 0.0621, 0.2118, 0.9578], ["O", "1a", 0.0808, 0.6496, 0.8737], ["O", "1a", 0.0813, 0.8078, 0.341], ["O", "1a", 0.185, 0.5438, 0.0777], ["O", "1a", 0.1938, 0.0202, 0.2487], ["O", "1a", 0.2018, 0.6489, 0.6585], ["O", "1a", 0.2022, 0.9289, 0.6774], ["O", "1a", 0.2652, 0.529, 0.3395], ["O", "1a", 0.2698, 0.1117, 0.0627], ["O", "1a", 0.2809, 0.1448, 0.5793], ["O", "1a", 0.2868, 0.5131, 0.8405], ["O", "1a", 0.2998, 0.2479, 0.8579], ["O", "1a", 0.3026, 0.4325, 0.5813], ["O", "1a", 0.367, 0.8078, 0.3586], ["O", "1a", 0.3697, 0.9396, 0.1423], ["O", "1a", 0.395, 0.321, 0.3662], ["O", "1a", 0.4051, 0.4495, 0.1611], ["O", "1a", 0.4603, 0.8293, 0.9362], ["O", "1a", 0.464, 0.0124, 0.6592], ["O", "1a", 0.479, 0.1102, 0.9376], ["O", "1a", 0.4797, 0.7477, 0.6764], ["O", "1a", 0.4971, 0.1412, 0.4471], ["O", "1a", 0.503, 0.7288, 0.176], ["O", "1a", 0.5617, 0.3312, 0.844], ["O", "1a", 0.5732, 0.6268, 0.8693], ["O", "1a", 0.5787, 0.2475, 0.2763], ["O", "1a", 0.5825, 0.7111, 0.4368], ["O", "1a", 0.6845, 0.4516, 0.1784], ["O", "1a", 0.6835, 0.6104, 0.6365], ["O", "1a", 0.7031, 0.0332, 0.2797], ["O", "1a", 0.7043, 0.0506, 0.559], ["O", "1a", 0.7671, 0.4271, 0.7365], ["O", "1a", 0.7678, 0.7137, 0.15], ["O", "1a", 0.7783, 0.95, 0.7739], ["O", "1a", 0.7806, 0.205, 0.1376], ["O", "1a", 0.7928, 0.9365, 0.0596], ["O", "1a", 0.7997, 0.2271, 0.8748], ["O", "1a", 0.8606, 0.5099, 0.5543], ["O", "1a", 0.8614, 0.7289, 0.4328], ["O", "1a", 0.884, 0.7396, 0.9539], ["O", "1a", 0.8981, 0.5247, 0.078], ["O", "1a", 0.9629, 0.0301, 0.6398], ["O", "1a", 0.9634, 0.3089, 0.4592], ["O", "1a", 0.9802, 0.0468, 0.3764], ["O", "1a", 0.9834, 0.3099, 0.739], ["O", "1a", 0.9976, 0.8237, 0.7733]], "relaxed_in": "r²SCAN+U (U = 1 eV on Cr)", "starting_structure": "a calculated one from the Materials Project"}, "values": {"magnetic_order": "ferromagnetic", "kind_of_order_is_decided_in_this_method": false, "net_moment_μB_per_formula_unit": 1.0, "magnetisation_T": 0.013, "site_moments_μB": {"Cr": 1.04, "O7": -0.05}}, "ground_state": {"method": "r²SCAN+U", "program": "dft", "energy_above_hull_meV_per_atom": 21}, "notes_on_the_results": {"notes": ["The magnetic order is undecided, since the lowest states are too close to rank with confidence. One of them has opposed spins and no net moment, and the values are for another. The spins lie 10.4 Å or more apart and hardly couple, so they would be paramagnetic at all but the lowest temperatures.", "This is the lowest state found from nine collinear starts. With the full k-points, and relaxed only where that promised a gain, the best other state, in which the share of Cr–Cr pairs that are opposed is all at 10.39 Å, lies within 0.1 meV per Cr of it.", "The electrons with a U may settle in several states, and this is the lowest that a search found in this cell.", "In our tests on oxides of tetravalent or pentavalent Cr, so narrow a gap in r²SCAN with a U was typically a quarter of HSE06's. So it may be several times too narrow, though the only one that we could set against measurement was too wide."]}}